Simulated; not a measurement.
{"formula": "La4Fe3In16", "space_group": "P4/mmm", "property": "magnetic ground state among collinear orders", "method": {"name": "r²SCAN", "program": "dft", "known_error": "On metals of V to Ni other than oxides and halides in our tests, it told rightly whether a magnet has a net moment or is an antiferromagnet in 82 of 96, made strong magnets' net moments 14% too large on average, and gave moments to 13 of 22 that have no magnetic order. Its competing phases and elements may have used any of our builds. Put on one zero, their energies agreed within 0.13 meV per atom in nine of ten, but about one magnetic run in fifty ended in another state."}, "notes": ["The moments are spins alone, and a site's is that within a sphere whose radius is about 0.4 of its atom's shortest bond.", "A label such as Fe1 counts that element's sites, in the structure's order.", "r²SCAN puts the magnetic metals Cr, Fe and Co too low in energy beside many of their compounds, so one that has been made can seem unstable, most of all where that element is among its competing phases.", "Plain r²SCAN's moments in the antiferromagnetic metals that we tested were about right where the measured ones are large, but 1 to 2 μB too high where those are about 2 μB or less. Plain r²SCAN also gives moments, small or large, to many metals that have no magnetic order."], "caution": "Some of these results are doubtful; see the notes after them.", "values": {"magnetic_order": "antiferromagnetic", "kind_of_order_is_decided_in_this_method": true, "net_moment_μB_per_formula_unit": 0.0, "site_moments_μB": {"Fe1": [2.72, -2.72], "Fe2": [2.72, -2.72]}, "list_of_orders": [{"order": "the ground state's order (spins opposed in all of the Fe2–Fe2 pairs at 4.77 Å and half of the Fe1–Fe2 pairs at 7.07 Å)", "energy_meV_per_magnetic_atom": -62}, {"order": "spins opposed in none of the Fe2–Fe2 pairs at 4.77 Å and all of the Fe1–Fe2 pairs at 7.07 Å", "energy_meV_per_magnetic_atom": -23}, {"order": "spins opposed in half of the Fe2–Fe2 pairs at 4.77 Å and half of the Fe1–Fe2 pairs at 7.07 Å", "energy_meV_per_magnetic_atom": -21}, {"order": "parallel spins", "energy_meV_per_magnetic_atom": 0}]}, "structure": {"cell": {"a": 6.745, "c": 12.462}, "sites": [["La", "4i", 0, 0.5, 0.1927], ["Fe", "1a", 0, 0, 0], ["Fe", "2e", 0, 0.5, 0.5], ["In", "2g", 0, 0, 0.2161], ["In", "2h", 0.5, 0.5, 0.1967], ["In", "4j", 0.2767, 0.2767, 0], ["In", "8r", 0.2508, 0.2508, 0.3826]], "relaxed_in": "r²SCAN", "starting_structure": "a guess, made by putting other elements into a known structure and scaling its cell"}, "ground_state": {"method": "r²SCAN", "program": "dft", "energy_above_hull_meV_per_atom": 55}, "notes_on_the_results": {"notes": ["By their coarse meshes of k-points, the list's energies can be several meV off.", "Spins are opposed in all of the Fe2–Fe2 pairs at 4.77 Å and in none of the Fe1–Fe1 pairs at 6.75 Å.", "This is the lowest state found from seven collinear starts. The list's distances and energies, per Fe, are from rougher runs with fewer k-points, on the structure relaxed from parallel spins. With the two compared states relaxed and with the full k-points, this state lies 76 meV per Fe below parallel spins. The list leaves out further states, from −51 up.", "In its magnetic order, a distortion shifts atoms by up to 0.01 Å, which is averaged out in the structure that is given."]}}